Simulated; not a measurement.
{"formula": "Ba6CuN2", "space_group": "C2/m", "property": "electric field gradients and quadrupole couplings", "method": {"name": "r²SCAN+rVV10", "program": "dft", "known_error": "In our tests on 74 crystals, 83 quadrupole couplings of various elements lay typically 10% from the measured ones, and within 25% four times in five, though small ones can be far off."}, "notes": ["The gradients are for atoms at rest. Vzz is the tensor's principal value of largest size. A coupling is the size of eQVzz/h, for the isotope's tabulated quadrupole moment Q (Stone, IAEA, INDC(NDS)-0833, 2021). A site's number counts its element's sites in the structure's order."], "caution": "Some of these results are doubtful; see the notes after them.", "structure": {"cell": {"a": 14.503, "b": 5.249, "c": 10.077, "beta": 108.42}, "sites": [["Ba", "4i", 0.0695, 0, 0.7196], ["Ba", "4i", 0.3007, 0, 0.4351], ["Ba", "4i", 0.3556, 0, 0.8755], ["Cu", "2a", 0, 0, 0], ["N", "4i", 0.2213, 0, 0.6495]], "relaxed_in": "r²SCAN+rVV10", "starting_structure": "a calculated one from the Alexandria database"}, "values": {"sites": {"Ba1": {"Vzz_1e21_V_per_m2": -19.3, "asymmetry": 0.13, "isotope": "137Ba", "quadrupole_coupling_size_MHz": 110, "highest_NQR_line_MHz": 55.2}, "Ba2": {"Vzz_1e21_V_per_m2": -16.8, "asymmetry": 0.92, "isotope": "137Ba", "quadrupole_coupling_size_MHz": 95.9, "highest_NQR_line_MHz": 54.3}, "Ba3": {"Vzz_1e21_V_per_m2": -14.0, "asymmetry": 0.48, "isotope": "137Ba", "quadrupole_coupling_size_MHz": 80.0, "highest_NQR_line_MHz": 41.5}, "Cu": {"Vzz_1e21_V_per_m2": -3.02, "asymmetry": 0.58, "Vzz_axis": "at 85° to its shortest bond (to Ba)", "isotope": "63Cu", "quadrupole_coupling_size_MHz": 16.0, "highest_NQR_line_MHz": 8.46}, "N": {"Vzz_1e21_V_per_m2": 1.11, "asymmetry": 0.69, "isotope": "14N", "quadrupole_coupling_size_MHz": 0.548, "highest_NQR_line_MHz": 0.506}}}, "ground_state": {"method": "r²SCAN+rVV10", "program": "dft", "energy_above_hull_meV_per_atom": 99, "magnetic_order": "none"}, "notes_on_the_results": {"notes": ["By Löwdin's projections, Cu's d orbitals hold 9.82 electrons, and dxy + dx²−y² − (dxz + dyz)/2 − dz² is −0.01, with z along the axis of Vzz. These counts move charge from anions to cations, so they compare only between sites with like neighbours, and to about 0.03 electron. A positive imbalance makes Vzz more positive, but uneven p orbitals, which aren't counted, often outweigh it.", "At Ba1, Ba2, Ba3 and N, a coarser mesh of k-points may change the gradient by up to a quarter, or by 0.04 × 10²¹ V/m² where it is small.", "Where the asymmetry is near 1, Vzz's sign and axis say little."]}, "run_times": {"this_property": ["r²SCAN+rVV10 single point with electric field gradients, 2 runs (9 atoms): 19 s (576 k-points) and 37 s (1,152 k-points) on 16 vCPUs (AMD EPYC).", "r²SCAN+rVV10 single point (9 atoms, 240 k-points): 21 s on 16 vCPUs (Intel Xeon).", "Together these used 21 vCPU-minutes."]}}